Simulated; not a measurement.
{"formula": "PtTe2S6", "space_group": "C2/m", "property": "phonon spectrum", "method": {"name": "harmonic phonons by finite displacements in r²SCAN+rVV10", "program": "The DFT code for the forces and phonopy 4.13 for the interpolation, with our own scripts for the force constants and sums", "known_error": "In our tests of r²SCAN on insulators without moments, the highest optical frequency at Γ, without any longitudinal shift, was typically 1.3% from the measured one (91 crystals) and the entropy at 298 K 1.2% (62), with nine in ten within about 6 and 4%, but one soft polar mode was 30% too low."}, "notes": ["The force constants are from frozen waves at 6 distinct wavevectors, on a superlattice that is at least 7 Å across.", "The LO–TO splitting is from Born charges and ε∞ found by perturbation theory with r²SCAN.", "The sums over the modes are given whether or not the crystal survives to each temperature, and leave out anharmonicity and thermal expansion.", "An instability between the calculated wavevectors could be missed, as could a weak one to a uniform strain.", "The Debye temperature is that of a Debye spectrum with the same mean frequency, and can lie far from the usual one, which rests on the sound waves.", "The dispersion's lines are in the reciprocal axes of the conventional cell, and run from Γ up to the wave that doubles the primitive cell. A point with * is interpolated, which is least sure for the lowest branches, and can make a real mode imaginary. At ζ = 0 the longitudinal modes have their shift for that direction. On a superlattice under 10 Å across, a low mode with * can be off by half or more, as one was in our test of HfVGe. Here the interpolation may well make the lowest modes too soft.", "Wavevectors q are in the reciprocal axes of the conventional cell.", "The values leave out spin–orbit coupling.", "The remaining notes are on the crystal's structure and ground state.", "Without spin–orbit coupling, a narrow gap in r²SCAN+rVV10 of a compound of Sb, Te, Hg or Tl can be too wide as well as too narrow."], "caution": "Some of these results are doubtful; see the notes after them.", "structure": {"cell": {"a": 11.668, "b": 3.614, "c": 11.026, "beta": 112.3}, "sites": [["Pt", "2a", 0, 0, 0], ["Te", "4i", 0.3637, 0, 0.6812], ["S", "4i", 0.0383, 0, 0.8042], ["S", "4i", 0.3032, 0, 0.365], ["S", "4i", 0.3586, 0, 0.9107]], "relaxed_in": "r²SCAN+rVV10", "starting_structure": "a calculated one from the Alexandria database"}, "values": {"has_imaginary_modes": null, "highest_frequency_cm-1": 352, "optical_frequencies_at_gamma_cm-1": [42, 60, 77, 83, 115, 121, 139, 149, 154, 162, 233, 241, 242, 274, 288, 291, 292, 296, 301, 308, 321, 325, 334, 352], "frequencies_at_zone_boundary_cm-1": {"q = (0, 0, 1/2)": [10, 14, 29, 41, 56, 80, 84, 94, 132, 133, 148, 170, 175, 234, 241, 244, 281, 290, 293, 295, 296, 308, 309, 321, 326, 331, 352], "q = (1, 0, 1/2)": [20, 21, 40, 43, 61, 61, 82, 115, 130, 136, 149, 157, 162, 231, 240, 242, 274, 284, 291, 294, 299, 304, 315, 323, 323, 334, 350], "q = (1, 0, 0)": [24, 29, 38, 42, 57, 73, 81, 92, 134, 139, 152, 160, 174, 231, 239, 246, 274, 288, 290, 295, 295, 308, 312, 323, 330, 331, 350], "q = (1/2, 1/2, 1/2)": [47, 50, 93, 104, 104, 117, 129, 130, 154, 156, 168, 183, 201, 233, 238, 238, 252, 256, 258, 281, 295, 298, 306, 308, 325, 326, 352], "q = (1/2, 1/2, 0)": [48, 49, 95, 100, 106, 118, 129, 132, 152, 154, 171, 183, 200, 231, 239, 241, 252, 255, 259, 281, 296, 298, 306, 307, 325, 326, 352]}, "dispersion_cm-1": {"(ζ, 0, 0)": {"ζ = 0": [0, 0, 0, 42, 60, 78, 83, 115, 121, 140, 149, 154, 172, 233, 241, 242, 281, 291, 292, 294, 296, 301, 316, 321, 327, 334, 352], "ζ = 1/2": [16, 20, 29, 40, 58, 75, 81, 105, 129, 135, 153, 158, 173, 232, 241, 243, 278, 289, 291, 294, 297, 303, 317, 321, 329, 332, 351], "ζ = 1": [24, 29, 38, 42, 57, 73, 81, 92, 134, 139, 152, 160, 174, 231, 239, 246, 274, 288, 290, 295, 295, 308, 312, 323, 330, 331, 350]}, "(0, ζ, 0)": {"ζ = 0": [0, 0, 0, 42, 60, 77, 108, 115, 121, 139, 149, 162, 233, 233, 242, 251, 274, 288, 291, 296, 297, 301, 308, 321, 325, 334, 352], "ζ = 1/2*": [47, 49, 96, 100, 105, 118, 129, 131, 150, 157, 168, 184, 201, 231, 237, 242, 250, 257, 259, 281, 296, 297, 306, 307, 325, 325, 352], "ζ = 1": [24, 29, 38, 42, 57, 73, 81, 92, 134, 139, 152, 160, 174, 231, 239, 246, 274, 288, 290, 295, 295, 308, 312, 323, 330, 331, 350]}, "(0, 0, ζ)": {"ζ = 0": [0, 0, 0, 42, 60, 77, 83, 115, 121, 142, 149, 154, 186, 233, 241, 242, 282, 291, 292, 296, 296, 301, 310, 321, 326, 334, 352], "ζ = 1/4*": [7, 8, 25, 38, 58, 80, 81, 105, 126, 136, 151, 161, 182, 233, 241, 243, 282, 291, 293, 295, 296, 304, 310, 321, 326, 332, 352], "ζ = 1/2": [10, 14, 29, 41, 56, 80, 84, 94, 132, 133, 148, 170, 175, 234, 241, 244, 281, 290, 293, 295, 296, 308, 309, 321, 326, 331, 352]}}, "density_of_states": {"bin_width_cm-1": 20, "percent_of_modes": [1, 4, 6, 3, 5, 5, 9, 6, 5, 3, 3, 7, 7, 4, 12, 8, 8, 4]}, "mean_frequency_cm-1": 204, "mean_frequency_by_element_cm-1": {"Pt": 152, "Te": 117, "S": 242}, "debye_temperature_of_the_mean_frequency_K": 392, "widest_gap_cm-1": 11, "branch_groups": [{"branches": 26, "range_cm-1": [0, 334], "kinetic_energy_percent": {"S": 65, "Te": 23, "Pt": 12}}, {"branches": 1, "range_cm-1": [345, 352], "kinetic_energy_percent": {"S": 99}}], "zero_point_energy_meV_per_atom": 38.0, "vibrational_free_energy_meV_per_atom": {"50 K": 37, "100 K": 34, "200 K": 16, "298 K": -11, "600 K": -136, "1000 K": -360}, "vibrational_entropy_J_per_K_mol_atoms": {"50 K": 3.9, "100 K": 10.3, "200 K": 22.2, "298 K": 30.8, "600 K": 47.4, "1000 K": 59.9}, "isochoric_heat_capacity_J_per_K_mol_atoms": {"50 K": 5.9, "100 K": 13.2, "200 K": 20.4, "298 K": 22.7, "600 K": 24.3, "1000 K": 24.7}, "isochoric_specific_heat_at_298_K_J_per_g_K": 0.318, "mean_on_site_force_constant_N_per_m": {"Pt": 354, "Te": 147, "S": 123}, "rms_displacement_along_one_axis_at_298_K_Å": null, "rms_displacement_along_one_axis_at_0_K_Å": null, "rms_displacement_by_axis_at_298_K_Å": null}, "ground_state": {"method": "r²SCAN+rVV10", "program": "dft", "energy_above_hull_meV_per_atom": 68, "magnetic_order": "none"}, "notes_on_the_results": {"notes": ["No mode is imaginary at the wavevectors that were calculated. Between them the interpolation dips to 10i cm⁻¹ in a few modes, which is probably its own error. Calculated directly at q = (1/2, 0, 0), where it gave 8i, the lowest mode is 16 cm⁻¹.", "The optical frequencies at Γ are without the shift of the longitudinal modes, which takes none above the highest.", "The zone's boundary is listed only where a wave doubles the cell. The softest mode there has 34% of its kinetic energy on Pt, 34% on S and 32% on Te, and moves the atoms mostly along b.", "The displacements are unsettled and may be far off, and the sums at 50 to 200 K are less sure than the rest, since they rest on the longest waves, which the interpolation makes too soft.", "A mode at Γ or on the zone's boundary is too soft, beside the calculation's noise, to be sure of its frequency or that it's real."]}, "run_times": {"this_property": ["r²SCAN+rVV10 single point, 91 runs: from 5 s (9 atoms, 288 k-points) to 1.7 min (36 atoms, 72 k-points) on 16 vCPUs, summing to 43 min.", "r²SCAN DFPT permittivity and Born charges with their ground state (9 atoms, 135 k-points, further k-points of its own for the field's response): 31 s on 16 vCPUs (Intel Xeon).", "phonopy, phonon spectrum and thermal properties from given force constants (9 atoms): 3 s on 4 vCPUs (AMD EPYC).", "phonopy, phonon density of states from given force constants (9 atoms): 3 s on 4 vCPUs (AMD EPYC).", "phonopy, phonon dispersion from given force constants (9 atoms): 2 s on 4 vCPUs (AMD EPYC).", "Together these used 12 vCPU-hours."]}}